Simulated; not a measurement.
{"formula": "Cs2KRuO4", "space_group": "I-4", "property": "effective masses", "method": {"name": "r²SCAN without spin–orbit coupling or phonons, as the bare bands' conductivity masses, averaged over each edge's carriers at 300 K", "program": "The DFT code and BoltzTraP2 26.3.1"}, "notes": ["A carrier's mass is the harmonic mean over directions.", "The distance to the next band is the least at one k-point, among the states within 0.1 eV of the edge.", "The masses are averaged over magnetic domains.", "The moments are held in their order, which a real crystal may have lost at 300 K. Another order, even of nearly the same energy, can halve or double a heavy mass.", "The remaining notes are on the crystal's structure and ground state.", "r²SCAN can choose the wrong magnetic order, or give one to a crystal that really has none."], "caution": "Some of these results are doubtful; see the notes after them.", "structure": {"cell": {"a": 6.778, "c": 7.73}, "sites": [["Cs", "2a", 0, 0, 0], ["Cs", "2c", 0, 0.5, 0.25], ["K", "2b", 0, 0, 0.5], ["Ru", "2d", 0, 0.5, 0.75], ["O", "8g", 0.1498, 0.3098, 0.6469]], "relaxed_in": "r²SCAN", "starting_structure": "a calculated one from the Alexandria database"}, "values": {"electron_mass_mₑ": 19, "electron_masses_by_direction_mₑ": {"in the ab plane": 20, "along c": 18}, "electron_density_of_states_mass_mₑ": 14, "effective_density_of_conduction_states_at_300_K_per_cm3": 1.3e+21, "distance_to_the_next_conduction_band_of_its_spin_eV": 0.01, "hole_mass_mₑ": 14, "hole_masses_by_direction_mₑ": {"in the ab plane": 12, "along c": 27}, "hole_density_of_states_mass_mₑ": 13, "effective_density_of_valence_states_at_300_K_per_cm3": 1.2e+21, "distance_to_the_next_valence_band_of_its_spin_eV": 0.08}, "ground_state": {"method": "r²SCAN", "program": "dft", "energy_above_hull_meV_per_atom": 37, "magnetic_order": "antiferromagnetic"}, "notes_on_the_results": {"notes": ["The gap of these bands, 1.07 eV, is well under HSE06's, 2.37, so their edges may be other states than the real ones, or have other shapes.", "The magnetic cell is twice as large as the crystal's primitive cell. That folds the bands, so the next band can be the same one, brought from another wavevector.", "The remaining notes are on the crystal's structure and ground state.", "Without a U, the gap in r²SCAN of a compound with moments on an open d shell can be several times too narrow.", "The ground state leaves out spin–orbit coupling, which is strong on Ru, and can change or remove the moments, and with them the order and any gap."], "on_the_method": {"known_error": "We have no test on magnets or on bands as narrow as its electrons' and holes', whose masses depend strongly on the functional, and whose real carriers often hop as small polarons."}}, "run_times": {"this_property": ["r²SCAN single point with band energies, 5 runs (16 atoms, 108 k-points, spin-polarised): from 14 s (bands at 1 k-point) to 2.5 min (bands at 320 k-points) on 16 vCPUs, summing to 6.9 min.", "BoltzTraP2, band interpolation and Boltzmann transport (16 atoms, 16 bands, 280 irreducible k-points): 6 s on 4 vCPUs (AMD EPYC).", "Together these used 1.8 vCPU-hours."]}}